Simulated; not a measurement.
{"formula": "Sc2Au3In5", "space_group": "Cmc2_1", "property": "Mössbauer parameters", "of": {"nucleus": "197Au"}, "method": {"name": "r²SCAN", "program": "dft", "known_error": "Those of linear gold(I) were 11 to 38% too small, and those of square-planar gold(III) up to 1.9 mm/s off, most of all where the measured one is near zero."}, "notes": ["Spin–orbit coupling is left out, which can move the gradients at and beside Au and In. In our tests it moved some heavy elements' by next to nothing, and Bi's in Bi₂Se₃ by over half.", "The line was fitted to shifts from −1.47 to +2.45 mm/s, so one outside that range may be further off."], "structure": {"cell": {"a": 4.374, "b": 26.558, "c": 7.441}, "sites": [["Sc", "4a", 0, 0.023, 0], ["Sc", "4a", 0, 0.3245, 0.0667], ["Au", "4a", 0, 0.1081, 0.7652], ["Au", "4a", 0, 0.2746, 0.565], ["Au", "4a", 0, 0.4573, 0.7664], ["In", "4a", 0, 0.0978, 0.3831], ["In", "4a", 0, 0.2041, 0.2806], ["In", "4a", 0, 0.2075, 0.8507], ["In", "4a", 0, 0.381, 0.51], ["In", "4a", 0, 0.4471, 0.1488]], "relaxed_in": "r²SCAN", "starting_structure": "a guess, made by putting other elements into a known structure and scaling its cell"}, "values": {"sites": {"Au1": {"isomer_shift_mm_per_s": null, "quadrupole_splitting_mm_per_s": 0.88, "Vzz_1e21_V_per_m2": 7.78, "asymmetry": 0.64, "Vzz_axis": "at 37° to its shortest bond (to In)"}, "Au2": {"isomer_shift_mm_per_s": null, "quadrupole_splitting_mm_per_s": -0.75, "Vzz_1e21_V_per_m2": -6.75, "asymmetry": 0.57, "Vzz_axis": "along a"}, "Au3": {"isomer_shift_mm_per_s": null, "quadrupole_splitting_mm_per_s": 0.28, "Vzz_1e21_V_per_m2": 2.49, "asymmetry": 0.66, "Vzz_axis": "at 16° to its shortest bond (to In)"}}}, "ground_state": {"method": "r²SCAN", "program": "dft", "energy_above_hull_meV_per_atom": 71, "magnetic_order": "none"}, "notes_on_the_results": {"notes": ["The parameters are for atoms at rest. Velocities are for the γ ray of 77.3 keV. The splitting has the sign of eQVzz, for the ground level's tabulated quadrupole moment Q of +547 mb (Stone, IAEA, INDC(NDS)-0833, 2021). A site's number counts its element's sites in the structure's order.", "At Au1 the isomer shift comes out as +4.09 mm/s.", "At Au2 the isomer shift comes out as +3.29 mm/s.", "At Au3 the isomer shift comes out as +3.70 mm/s.", "By Löwdin's projections in the DFT code, Au1's d orbitals hold 9.58 electrons, and dxy + dx²−y² − (dxz + dyz)/2 − dz² is 0.00, with z along the axis of Vzz; Au2's d orbitals hold 9.59 electrons, and dxy + dx²−y² − (dxz + dyz)/2 − dz² is +0.02, with z along the axis of Vzz; Au3's d orbitals hold 9.59 electrons, and dxy + dx²−y² − (dxz + dyz)/2 − dz² is −0.01, with z along the axis of Vzz. These counts move charge from anions to cations, so they compare only between sites with like neighbours, and to about 0.03 electron. A positive imbalance makes Vzz more positive, but uneven p orbitals, which aren't counted, often outweigh it.", "The isomer shift is against a source in Pt, from the density at the nucleus by a straight line that is fitted to the measured shifts of 12 sites. It misses those by nearly a fifth of their range, so the shift isn't given as a value."]}, "run_times": {"this_property": ["r²SCAN single point with electric field gradients (20 atoms, 450 k-points): 78 s on 16 vCPUs (Intel Xeon).", "r²SCAN single point with electric field gradients on a coarser k-mesh as a check (20 atoms, 288 k-points): 3.7 min on 4 vCPUs (Intel Xeon).", "r²SCAN single point (20 atoms, 288 k-points): 92 s on 16 vCPUs (Intel Xeon).", "Together these used 60 vCPU-minutes."]}}